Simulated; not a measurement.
{"formula": "C22H22N4NiO4", "space_group": "P-1", "property": "orbital make-up of the electronic states", "method": {"name": "r²SCAN+rVV10, with Löwdin's projections of the states", "program": "our DFT code", "known_error": "In our tests on 61 crystals, our DFT code and VASP agreed within 0.05 eV on a centre and 1 point on a share nine times in ten, but another choice of orbitals often changes a share by 10 to 60% of itself, and typically moves a centre by 0.1 eV, or by 0.3 for an early metal's d and 0.7 for a metal's p."}, "notes": ["Our DFT code projects the states on free atoms' orbitals, made orthogonal by Löwdin's method, and our own script averages over energy, so counts and shares are approximate.", "A shell's centre is the mean energy of the middle 80% of its filled states, over all its element's atoms, and its marks are the means around their 10% and 90% points. Its count includes its share of the bonds, so a formally empty shell has one too.", "What a shell has below the lowest energy that is counted, as in the 2s bands of N, O and F, is left out, so its count can be short.", "Energies are from the valence-band top, and states are counted down to −12 eV. A shell may have gaps between its marks, so its centre is a mean and needn't be a level. Weight in a distant band can pull a mark far out, and the centre too.", "The shares of the highest filled and the lowest empty state are means over any states that are degenerate with them. Those within 0.3 eV can differ, since a flatter band nearby can outweigh that state.", "The rest of the states lies in shells that aren't named, such as most elements' outer s, or in no orbital, as between the atoms. Most metals' empty p shells aren't projected on, so their neighbours' counts and shares take in part of that weight.", "The remaining notes are on the crystal's structure and ground state.", "Without a U, the gap in r²SCAN+rVV10 of a compound with moments on an open d shell can be several times too narrow.", "r²SCAN+rVV10 can choose the wrong magnetic order, or give one to a crystal that really has none."], "caution": "The crystal's structure or ground state is in some doubt; see the notes after the results.", "structure": {"cell": {"a": 6.054, "b": 9.557, "c": 10.307, "alpha": 63.74, "beta": 85.48, "gamma": 74.19}, "sites": [["N", "2i", 0.0382, 0.6705, 0.5144], ["N", "2i", 0.2571, 0.8066, 0.1525], ["H", "2i", 0.0025, 0.76, 0.7218], ["H", "2i", 0.0967, 0.6334, 0.1756], ["H", "2i", 0.2148, 0.4463, 0.9563], ["H", "2i", 0.2603, 0.0656, 0.5575], ["H", "2i", 0.2542, 0.3815, 0.1446], ["H", "2i", 0.2374, 0.2506, 0.6937], ["H", "2i", 0.2735, 0.8712, 0.5729], ["H", "2i", 0.4516, 0.2842, 0.053], ["H", "2i", 0.4088, 0.4001, 0.3379], ["H", "2i", 0.4848, 0.8997, 0.6642], ["H", "2i", 0.4454, 0.9615, 0.1427], ["Ni", "1a", 0, 0, 0], ["C", "2i", 0.0084, 0.814, 0.7938], ["C", "2i", 0.1312, 0.2224, 0.087], ["C", "2i", 0.1596, 0.9127, 0.7616], ["C", "2i", 0.1974, 0.5699, 0.5805], ["C", "2i", 0.2708, 0.3404, 0.0603], ["C", "2i", 0.2489, 0.6519, 0.2071], ["C", "2i", 0.3028, 0.9366, 0.631], ["C", "2i", 0.3807, 0.2832, 0.7186], ["C", "2i", 0.3877, 0.4433, 0.6662], ["C", "2i", 0.4218, 0.5231, 0.2968], ["C", "2i", 0.4387, 0.837, 0.1901], ["O", "2i", 0.152, 0.164, -0.004], ["O", "2i", 0.1894, 0.9838, 0.8346]], "relaxed_in": "r²SCAN+rVV10", "starting_structure": "a measured one from the Crystallography Open Database"}, "values": {"filled_shells": {"N 2p": {"electrons_per_atom": 3.3, "centre_eV": -4.87, "lower_mark_eV": -7.6, "upper_mark_eV": -3.1}, "H 1s": {"electrons_per_atom": 0.6, "centre_eV": -6.14, "lower_mark_eV": -9.1, "upper_mark_eV": -4.1}, "Ni 3d": {"electrons_per_atom": 8.3, "centre_eV": -1.6, "lower_mark_eV": -4.5, "upper_mark_eV": -0.4}, "C 2p": {"electrons_per_atom": 2.6, "centre_eV": -5.77, "lower_mark_eV": -9.1, "upper_mark_eV": -2.4}, "O 2p": {"electrons_per_atom": 4.7, "centre_eV": -4.33, "lower_mark_eV": -8.2, "upper_mark_eV": -1.0}}, "shares_within_0.3_eV_of_the_valence_band_top_percent": {"O 2p": 49, "Ni 3d": 34, "C 2p": 12, "H 1s": 1, "the rest": 4}, "shares_within_0.3_eV_of_the_conduction_band_bottom_percent": {"C 2p": 60, "N 2p": 35, "Ni 3d": 1, "O 2p": 1, "the rest": 3}, "shares_of_the_highest_filled_state_percent": {"O 2p": 50, "Ni 3d": 33, "C 2p": 12, "H 1s": 1, "the rest": 3}, "shares_of_the_lowest_empty_state_percent": {"C 2p": 61, "N 2p": 34, "O 2p": 1, "the rest": 4}, "other_spins_edge_below_the_valence_band_top_eV": 0.34, "other_spins_edge_above_the_conduction_band_bottom_eV": 0.03, "top_and_bottom_have_opposite_spins": false}, "ground_state": {"method": "r²SCAN+rVV10", "program": "our DFT code", "energy_above_hull_meV_per_atom": 217, "magnetic_order": "ferromagnetic", "kind_of_order_is_decided_in_this_method": false}, "notes_on_the_results": {"notes": ["The remaining notes are on the crystal's structure and ground state.", "Its volume ends 8% smaller than in the measured structure from which it began. The calculation leaves out thermal and zero-point expansion.", "The magnetic order is undecided, since the lowest states are too close to rank with confidence."]}, "run_times": {"this_property": ["Our DFT code, r²SCAN+rVV10 single point with density of states (53 atoms, 45 k-points, 420-point k-mesh for the density of states, spin-polarised): 4.9 min on 16 vCPUs (AMD EPYC)."]}}